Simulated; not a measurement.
{"formula": "Zn2Sn2AsP3", "space_group": "C2", "property": "point defect", "of": {"defect": "P on As's site"}, "method": {"name": "DD-RSH-CAM supercell at one k-point, with the atoms held where r²SCAN left them after a search in PBEsol, and corrected for its size", "program": "VASP 6.6.1, with our DFT code for the band gap and the permittivities, and pydefect 0.10.1 for the correction"}, "notes": ["Charges from +2 to −2 were calculated, in a supercell of 48 atoms whose images lie 10.7 Å apart. There, at one mean-value k-point, away from Γ, VASP relaxed 16 defect structures with PBEsol, and then, with r²SCAN, the best at each charge that the defect held. A relaxation stops, often at its first step in the second functional, once it is predicted to gain under 4 meV more in the first or 8 meV in the second, and that gain is counted. One that runs out of steps may have up to 50 meV left. The size correction (after Kumagai and Oba) uses a static permittivity of 13.2 to 13.7 by axis.", "An electron that might trap itself beside it wasn't sought. Only the nearest neighbours are listed, so longer bonds may be left out."], "values": {"host_band_gap_eV": 1.46, "stable_charges": [0], "transition_levels": []}, "structure": {"cell": {"a": 12.781, "b": 5.695, "c": 5.71, "beta": 116.55}, "sites": [["Zn", "4c", 0.1293, 0, 0.8695], ["Sn", "4c", 0.1256, 0.512, 0.379], ["As", "2a", 0, 0.229, 0], ["P", "2b", 0, 0.7797, 0.5], ["P", "4c", 0.2501, 0.2582, 0.7693]], "relaxed_in": "r²SCAN", "starting_structure": "a calculated one from the Open Quantum Materials Database"}, "ground_state": {"method": "r²SCAN", "program": "our DFT code", "energy_above_hull_meV_per_atom": 3, "magnetic_order": "none"}, "notes_on_the_results": {"notes": ["VASP then ran DD-RSH-CAM on one of the defect's structures and on the perfect cell, with the atoms held. Those are the states that were stable in r²SCAN or might become so, and the hybrid hasn't tested any other charge. The valence-band top is the perfect cell's highest level, moved by r²SCAN's step from its k-point to the true top, and the gap of 1.5 eV is DD-RSH-CAM's by our DFT code. These values leave out spin–orbit coupling, which narrows the ground state's gap by 0.04 eV. DD-RSH-CAM's share of exact exchange falls from 100% at short range to 9% at long range, which is the inverse of the crystal's electronic permittivity, and is half way between at 0.4 Å.", "The defect is neutral at every Fermi level, with no level found in the gap. No positive state was found to be stable in the gap. No negative state was found to be stable in the gap.", "Counting from the valence-band top, the study from r²SCAN's energies, in HSE06's gap of 1.4 eV, has no level in the gap.", "At a charge of 0, it has 2 Zn at 2.39 Å and 2 Sn at 2.53 Å, where As had 2 Zn at 2.47 Å and 2 Sn at 2.60 Å.", "The remaining notes are on the crystal's structure and ground state.", "At its size, the gap in r²SCAN is typically 20 to 40% too narrow, by our tests, and can be under half the real one."], "on_the_method": {"known_error": "This sort of defect wasn't checked systematically, but donors' levels deeper than 0.1 eV were 0.4 eV from measured ones on average, and anion vacancies' 0.2 eV."}}, "run_times": {"this_property": ["Our DFT code, r²SCAN DFPT permittivity and Born charges with their ground state (8 atoms, 128 k-points, 9×9×9 k-mesh for the density and further k-points of its own for the field's response): 89 s on 16 vCPUs (AMD EPYC).", "Our DFT code, RPA@r²SCAN dielectric matrix at one q-point with its ground state (8 atoms, 4 k-points, 775 empty bands, 150 eV screening cutoff): 20 s on 16 vCPUs (Intel Xeon).", "Our DFT code, DD-RSH-CAM single point (8 atoms, 75 k-points): 1.8 min on 16 vCPUs (Intel Xeon).", "Our DFT code, DD-RSH-CAM's screened stand-in single point with band energies (8 atoms, 75 k-points, bands at 3 k-points): 2.4 min on 16 vCPUs (Intel Xeon).", "Our DFT code, r²SCAN single point (8 atoms, 48 k-points): 13 s on 4 vCPUs (Intel Xeon Platinum 8488C).", "Our DFT code, HSE06 single point with band energies (8 atoms, 75 k-points, bands at 3 k-points): 86 s on 16 vCPUs (Intel Xeon).", "Our DFT code, r²SCAN single point with band energies (8 atoms, 5×5×5 k-mesh, bands at 4 k-points): 14 s on 4 vCPUs (Intel Xeon).", "Our DFT code, r²SCAN DFPT Γ-point phonons, permittivity and Born charges with their ground state (8 atoms, 128 k-points, 9×9×9 k-mesh for the density and further k-points of its own for the field's response): 2.2 min on 16 vCPUs (AMD EPYC).", "pydefect, finite-size charge corrections, 15 runs: 2 s each on 4 vCPUs (AMD EPYC), summing to 30 s.", "Its runs, timed or not, include those on the perfect crystal, and the semilocal search for the defect's structures."]}}